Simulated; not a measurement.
{"material": "amorphous SiO₂/largely crystalline HfO₂ with an oxide layer of 75% Ta and 25% Zr", "family": "dipole layers between amorphous silica and largely crystalline hafnia", "design": {"dopant": "Zr", "codopant": "Ta", "share": 75}, "added_cations_1e14_per_cm2": {"Ta": 5.44, "Zr": 1.81}, "method": "Learned potentials made this structure. NEP89 quenched the two films, and PET-MAD relaxed them, and then, with every mass set to 25 u, melted the middle of the stack at 5000 K, held it at 3200 K for 4.5 ps, cooled it to 1400 K in 9 ps and then to 100 K, and relaxed it. r²SCAN at 500 eV (PAW, Γ point, dipole correction) then relaxed it for up to 12 steps, towards 0.12 eV/Å. Atoms tagged 0 stayed where the potentials put them, and those tagged 2 moved as one body. The undoped stacks' and crystalline oxides' values were calculated beforehand in the DFT code, with the same PAW files. A threshold shift is the vacuum step of a blank, which is the same stack with a layer of HfO₂, less this stack's.", "check_against_measurements": "This method missed its check: for six elements, differences between mean shifts were 0.32 V off, where 0.25 was allowed and predicting no change gives 0.44. That supports a large change's direction, and not its size. The other quantities are unchecked. No measured shift was compared for Zr.", "limits": "There is no silicon channel, gate metal or fixed charge, and the layer was put at the interface by hand. The potentials have no explicit long-range electrostatics. PET-MAD's energies favour large dipoles more than r²SCAN's do, so it probably exaggerates differences between layers. The slab's free faces can set its gap. The melt's height is fixed by an assumed volume for each oxide, which the added thickness mostly repeats.", "note": "This is one small glass. Its step scatters from glass to glass by 0.6 to 1.2 V, depending on the layer, so only the mean of many is a prediction. A state's shares are as the DFT code divides it among the atoms, and another division would give other shares.", "zero_of_the_shifts": "The blank only adds HfO₂ to HfO₂, which should shift nothing, yet its vacuum step lies 0.26 ± 0.05 V from that of the stack with no layer, for an unknown cause. So the zero of these shifts is unsure by about that much, and those from the blank were mostly more negative than the measured ones. This layer's mean shift is negative from the blank and positive from the stack with no layer, so the calculation doesn't show which way it moves a threshold.", "threshold_shift_of_all_cells_V": {"mean": -0.092, "standard_error": 0.071, "cells": 126, "mean_from_the_stack_with_no_layer": 0.18}, "r2SCAN": {"vacuum_step_hafnia_less_silica_eV": -1.059, "slab_gap_eV": 3.654, "highest_filled_state_shares": {"O": 0.95, "Si": 0.0, "Hf": 0.05, "Ta": 0.0, "Zr": 0.0}, "lowest_empty_state_shares": {"O": 0.35, "Si": 0.01, "Hf": 0.05, "Ta": 0.54, "Zr": 0.05}, "threshold_shift_V": -0.621, "largest_force_left_eV_per_angstrom": 0.096, "dopants": {"Ta": {"effective_coordination_number": 4.87, "oxygen_bond_angstrom": 1.921, "share_of_its_oxygens_on_Si": 0.19, "share_of_its_oxygens_on_Hf": 0.62}, "Zr": {"effective_coordination_number": 5.69, "oxygen_bond_angstrom": 2.111, "share_of_its_oxygens_on_Si": 0.18, "share_of_its_oxygens_on_Hf": 0.64}}, "Si_O_Si_bridges": 44, "oxygens_on_one_Si": 8, "O_O_bonds": 0}, "structure_from_the_learned_potentials": {"cell_angstrom": [10.5, 10.5, 30.0], "elements": "O O Si O O Si O Si Si O O O Si O O O O O O O O O O Si O O O O O Si Si O Si Si O O O O Si O O O O Si Si O Si Si Si O O Si Si O Si O O O Si O O O Si O Si O O Si O O O Si O O Hf O O O Hf O Hf O O O O O O Hf O O Hf O O O O O Hf O Hf O Hf O Hf O Hf Hf O Hf Hf Hf O Hf O O Hf O O Hf O Hf O Hf O O O O O O O O Hf Hf O Hf O O O O Hf O Hf O O O O O Ta O O O O O O O Ta O Ta O Ta Ta O O O Zr O O O O Ta Zr O", "tags": "101110010000011110111100011001100101111000100010100000101101001000011010121221211211122112111121122211222212222121212122112212211112111222211212111111111111111111111111111", "positions_angstrom": [[6.93, 6.931, 11.266], [4.267, 9.809, 8.929], [2.949, 1.081, 11.998], [0.272, 2.662, 12.71], [1.856, 0.072, 12.646], [1.011, 0.326, 6.882], [6.202, 9.382, 7.009], [7.582, 0.254, 12.181], [4.406, 6.244, 7.351], [1.91, 1.123, 5.781], [3.037, 5.492, 7.742], [6.726, 3.792, 5.321], [10.164, 8.204, 6.769], [1.168, 6.502, 10.039], [8.858, 1.032, 12.818], [0.169, 8.623, 12.863], [8.445, 3.354, 11.679], [7.624, 4.59, 7.739], [1.964, 9.101, 10.545], [6.692, 10.481, 13.509], [2.83, 2.637, 12.373], [2.951, 0.958, 10.388], [8.337, 10.475, 8.0], [10.288, 6.881, 9.311], [7.386, 8.302, 9.048], [2.096, 4.106, 9.56], [7.959, 9.415, 11.375], [5.408, 3.419, 7.603], [9.9, 5.67, 8.305], [1.583, 9.026, 12.178], [6.672, 6.897, 12.865], [10.489, 1.35, 7.588], [3.357, 1.663, 6.307], [2.092, 5.339, 10.638], [8.288, 2.269, 6.668], [1.476, 4.843, 12.063], [3.509, 6.075, 11.074], [8.785, 3.397, 14.285], [7.877, 8.018, 10.551], [9.252, 4.658, 5.817], [2.946, 2.609, 7.588], [0.332, 9.541, 6.156], [4.333, 0.622, 12.718], [2.288, 4.052, 7.917], [7.985, 3.82, 6.349], [8.599, 2.178, 9.303], [7.608, 2.627, 10.507], [4.647, 9.438, 7.388], [2.74, 10.115, 9.495], [0.233, 6.815, 6.134], [1.908, 10.267, 8.106], [6.268, 4.406, 8.592], [8.918, 1.454, 7.906], [4.84, 5.424, 5.985], [1.604, 3.508, 12.971], [10.433, 8.205, 8.384], [2.625, 7.925, 12.789], [6.501, 3.706, 10.011], [7.622, 9.087, 7.663], [9.293, 7.253, 10.499], [4.16, 0.255, 6.535], [5.475, 5.844, 8.559], [9.198, 2.614, 12.912], [4.175, 7.852, 7.141], [10.364, 5.351, 6.773], [8.543, 8.26, 6.61], [1.026, 4.237, 6.916], [3.739, 6.804, 12.524], [5.148, 7.516, 12.902], [4.233, 2.712, 5.391], [6.886, 1.308, 11.135], [5.255, 3.833, 6.006], [7.986, 6.501, 19.919], [6.705, 0.786, 24.618], [8.683, 2.118, 18.95], [6.708, 4.285, 24.628], [1.454, 0.784, 24.619], [8.157, 0.773, 20.29], [2.749, 9.526, 24.25], [0.094, 7.911, 21.014], [6.425, 5.079, 19.877], [9.475, 2.534, 22.859], [5.353, 0.764, 21.011], [8.001, 5.31, 16.785], [5.338, 3.936, 21.071], [9.147, 7.786, 24.671], [6.753, 6.032, 22.667], [4.45, 2.353, 19.964], [0.318, 4.463, 21.038], [6.75, 9.535, 22.661], [2.567, 5.606, 20.842], [2.714, 0.944, 20.279], [4.08, 9.663, 18.2], [5.687, 8.145, 20.838], [6.754, 2.542, 22.665], [0.798, 8.293, 16.033], [9.946, 6.212, 20.23], [1.502, 6.03, 22.667], [2.752, 2.529, 24.252], [6.706, 7.787, 24.62], [6.777, 9.965, 20.522], [0.112, 2.496, 18.971], [8.001, 9.532, 24.245], [4.222, 9.528, 22.859], [0.088, 0.783, 23.145], [8.002, 2.532, 24.249], [3.346, 2.122, 17.991], [8.002, 6.032, 24.252], [2.751, 6.027, 24.254], [0.087, 7.782, 23.146], [3.895, 7.78, 24.677], [7.858, 7.122, 17.846], [3.9, 4.278, 24.679], [10.035, 6.176, 14.967], [5.336, 7.78, 23.149], [4.145, 5.921, 19.698], [4.224, 6.03, 22.866], [7.871, 10.247, 16.862], [1.454, 7.779, 24.622], [0.091, 4.283, 23.149], [3.446, 7.17, 17.543], [4.467, 7.943, 19.289], [9.146, 0.78, 24.67], [9.473, 9.534, 22.853], [5.227, 3.997, 18.506], [3.894, 0.774, 24.672], [1.504, 2.539, 22.666], [5.366, 5.903, 15.911], [7.862, 3.812, 19.559], [2.838, 3.666, 20.374], [2.063, 3.063, 16.437], [5.341, 4.282, 23.153], [1.39, 6.192, 19.443], [1.23, 2.384, 20.538], [0.314, 0.634, 21.066], [4.227, 2.532, 22.865], [1.5, 9.53, 22.663], [9.15, 4.281, 24.673], [5.336, 0.78, 23.147], [1.344, 9.029, 18.459], [1.58, 9.592, 20.496], [1.457, 4.282, 24.627], [9.559, 10.112, 15.516], [9.474, 6.032, 22.863], [4.074, 3.853, 16.038], [2.348, 4.981, 17.323], [5.267, 1.03, 14.289], [1.812, 3.624, 14.554], [6.512, 5.385, 13.489], [0.112, 3.821, 16.621], [5.701, 2.822, 14.141], [5.977, 0.196, 16.036], [5.726, 1.341, 18.597], [1.312, 1.118, 16.569], [4.501, 0.726, 17.348], [9.876, 6.791, 18.213], [4.314, 5.325, 17.469], [9.555, 10.346, 18.111], [0.45, 10.048, 16.937], [9.298, 4.628, 15.656], [8.059, 1.713, 17.139], [3.775, 1.16, 15.497], [3.705, 5.508, 13.58], [9.582, 8.178, 14.522], [8.158, 8.229, 16.254], [7.092, 9.135, 18.55], [7.871, 7.651, 13.62], [5.934, 6.529, 18.307], [5.064, 4.67, 14.534], [1.402, 6.975, 17.529], [2.939, 8.077, 20.588]]}, "structure_after_r2SCAN": {"cell_angstrom": [10.5, 10.5, 30.0], "elements": "O O Si O O Si O Si Si O O O Si O O O O O O O O O O Si O O O O O Si Si O Si Si O O O O Si O O O O Si Si O Si Si Si O O Si Si O Si O O O Si O O O Si O Si O O Si O O O Si O O Hf O O O Hf O Hf O O O O O O Hf O O Hf O O O O O Hf O Hf O Hf O Hf O Hf Hf O Hf Hf Hf O Hf O O Hf O O Hf O Hf O Hf O O O O O O O O Hf Hf O Hf O O O O Hf O Hf O O O O O Ta O O O O O O O Ta O Ta O Ta Ta O O O Zr O O O O Ta Zr O", "tags": "101110010000011110111100011001100101111000100010100000101101001000011010121221211211122112111121122211222212222121212122112212211112111222211212111111111111111111111111111", "positions_angstrom": [[6.896, 6.872, 11.174], [4.267, 9.809, 8.929], [2.998, 1.034, 11.975], [0.347, 2.587, 12.526], [1.925, 0.017, 12.646], [1.011, 0.326, 6.882], [6.202, 9.382, 7.009], [7.623, 0.219, 12.13], [4.406, 6.244, 7.351], [1.91, 1.123, 5.781], [3.037, 5.492, 7.742], [6.726, 3.792, 5.321], [10.164, 8.204, 6.769], [1.169, 6.497, 10.033], [8.95, 0.962, 12.678], [0.184, 8.591, 12.762], [8.469, 3.331, 11.656], [7.624, 4.59, 7.739], [2.0, 9.075, 10.519], [6.797, 10.43, 13.492], [2.91, 2.583, 12.412], [2.914, 0.967, 10.363], [8.337, 10.475, 8.0], [10.288, 6.881, 9.311], [7.386, 8.302, 9.048], [2.09, 4.09, 9.549], [7.959, 9.371, 11.339], [5.408, 3.419, 7.603], [9.9, 5.67, 8.305], [1.619, 8.989, 12.143], [6.67, 6.813, 12.776], [10.489, 1.35, 7.588], [3.357, 1.663, 6.307], [2.098, 5.33, 10.613], [8.288, 2.269, 6.668], [1.513, 4.814, 12.037], [3.524, 6.053, 11.017], [8.903, 3.25, 14.224], [7.87, 7.975, 10.532], [9.252, 4.658, 5.817], [2.946, 2.609, 7.588], [0.332, 9.541, 6.156], [4.415, 0.522, 12.58], [2.288, 4.052, 7.917], [7.985, 3.82, 6.349], [8.599, 2.178, 9.303], [7.603, 2.618, 10.501], [4.647, 9.438, 7.388], [2.744, 10.112, 9.485], [0.233, 6.815, 6.134], [1.908, 10.267, 8.106], [6.268, 4.406, 8.592], [8.918, 1.454, 7.906], [4.84, 5.424, 5.985], [1.637, 3.459, 12.908], [10.433, 8.205, 8.384], [2.635, 7.868, 12.763], [6.495, 3.696, 10.008], [7.622, 9.087, 7.663], [9.286, 7.217, 10.497], [4.16, 0.255, 6.535], [5.475, 5.844, 8.559], [9.283, 2.538, 12.815], [4.175, 7.852, 7.141], [10.364, 5.351, 6.773], [8.543, 8.26, 6.61], [1.026, 4.237, 6.916], [3.749, 6.751, 12.482], [5.16, 7.458, 12.857], [4.233, 2.712, 5.391], [6.896, 1.288, 11.122], [5.255, 3.833, 6.006], [8.044, 6.481, 19.758], [6.764, 0.732, 24.438], [8.71, 2.084, 18.763], [6.767, 4.231, 24.447], [1.513, 0.729, 24.438], [8.187, 0.736, 20.091], [2.808, 9.472, 24.069], [0.147, 7.858, 20.839], [6.485, 5.064, 19.73], [9.534, 2.479, 22.678], [5.415, 0.703, 20.832], [8.02, 5.257, 16.631], [5.396, 3.902, 20.903], [9.206, 7.731, 24.49], [6.812, 5.978, 22.486], [4.494, 2.321, 19.838], [0.356, 4.394, 20.852], [6.809, 9.481, 22.48], [2.641, 5.57, 20.679], [2.77, 0.914, 20.149], [4.083, 9.653, 18.104], [5.748, 8.07, 20.671], [6.813, 2.488, 22.484], [0.813, 8.228, 15.889], [10.003, 6.161, 20.056], [1.561, 5.975, 22.486], [2.811, 2.475, 24.072], [6.765, 7.732, 24.439], [6.839, 9.902, 20.356], [0.151, 2.414, 18.789], [8.06, 9.478, 24.064], [4.281, 9.474, 22.678], [0.147, 0.729, 22.964], [8.061, 2.477, 24.068], [3.33, 2.103, 17.87], [8.061, 5.978, 24.071], [2.81, 5.973, 24.073], [0.146, 7.728, 22.965], [3.954, 7.725, 24.496], [7.91, 7.069, 17.686], [3.959, 4.224, 24.498], [10.053, 6.093, 14.783], [5.395, 7.726, 22.968], [4.2, 5.882, 19.52], [4.283, 5.976, 22.685], [7.894, 10.198, 16.68], [1.513, 7.725, 24.441], [0.15, 4.229, 22.968], [3.513, 7.141, 17.382], [4.534, 7.91, 19.112], [9.205, 0.726, 24.489], [9.532, 9.479, 22.672], [5.278, 3.958, 18.359], [3.953, 0.72, 24.491], [1.563, 2.485, 22.485], [5.426, 5.816, 15.771], [7.92, 3.798, 19.377], [2.882, 3.635, 20.219], [2.039, 3.038, 16.373], [5.4, 4.228, 22.972], [1.454, 6.17, 19.299], [1.264, 2.353, 20.367], [0.364, 0.587, 20.882], [4.286, 2.478, 22.684], [1.559, 9.476, 22.482], [9.209, 4.226, 24.492], [5.395, 0.726, 22.966], [1.369, 8.997, 18.295], [1.66, 9.568, 20.331], [1.516, 4.228, 24.446], [9.579, 10.055, 15.356], [9.533, 5.978, 22.682], [4.066, 3.797, 15.906], [2.396, 4.963, 17.21], [5.301, 0.952, 14.183], [1.726, 3.596, 14.496], [6.527, 5.291, 13.349], [0.131, 3.86, 16.601], [5.744, 2.736, 14.04], [5.973, 0.14, 15.943], [5.742, 1.348, 18.426], [1.313, 1.081, 16.416], [4.494, 0.705, 17.225], [9.928, 6.732, 18.039], [4.363, 5.274, 17.333], [9.558, 10.262, 17.938], [0.47, 9.993, 16.778], [9.338, 4.57, 15.539], [8.097, 1.665, 16.957], [3.798, 1.111, 15.357], [3.71, 5.444, 13.513], [9.593, 8.095, 14.405], [8.181, 8.174, 16.09], [7.104, 9.082, 18.373], [7.878, 7.574, 13.498], [5.991, 6.48, 18.143], [5.092, 4.577, 14.416], [1.468, 6.935, 17.39], [3.01, 8.046, 20.416]]}, "run_times": ["melt and quench of 2 cells with the learned potential PET-MAD, 64 runs (171 atoms): 2,105 to 7,622 s each on 4 vCPUs (AMD EPYC, Intel Xeon).", "r²SCAN relaxation, 127 runs (171 atoms): 131 to 678 s each on 16 vCPUs (AMD EPYC, Intel Xeon).", "HSE06 single point, 4 runs (171 atoms): 549 to 724 s each on 16 vCPUs (AMD EPYC)."]}